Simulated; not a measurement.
{"formula": "C13H8AgF3N2O3S2", "space_group": "P-1", "property": "point defect", "of": {"defect": "C vacancy", "site": ["C", "2i", 0.4667, 0.7437, 0.2255]}, "method": {"name": "DD-RSH-CAM supercell at one k-point, with the atoms held where r²SCAN+rVV10 left them after a search in PBEsol, and corrected for its size", "program": "VASP 6.6.1, with our DFT code for the band gap and the permittivities, and pydefect 0.10.1 for the correction"}, "notes": ["Only the nearest neighbours are listed, so longer bonds may be left out.", "In our tests on nine oxides of Zn, Cd or main-group metals, DD-RSH-CAM's gap was always wider than the measured one, by 0.7 eV on average. So this gap may be too wide, and levels may lie nearer one edge or both than is given.", "The remaining notes are on the crystal's structure and ground state.", "r²SCAN+rVV10 puts Cu's and Ag's filled d levels too high, so such a compound's gap is typically 0.6 to 1.1 eV too narrow, and can close."], "caution": "Some of these results are doubtful; see the notes after them.", "structure": {"cell": {"a": 7.96, "b": 9.724, "c": 10.218, "alpha": 110.65, "beta": 100.42, "gamma": 97.08}, "sites": [["Ag", "2i", 0.2142, 0.3489, 0.3733], ["C", "2i", 0.0125, 0.9818, 0.1951], ["C", "2i", 0.0036, 0.7646, 0.3216], ["C", "2i", 0.1, 0.1565, 0.8742], ["C", "2i", 0.1054, 0.2633, 0.811], ["C", "2i", 0.1227, 0.0123, 0.3291], ["C", "2i", 0.1188, 0.9028, 0.3901], ["C", "2i", 0.2488, 0.5283, 0.1767], ["C", "2i", 0.3257, 0.6336, 0.1313], ["C", "2i", 0.3305, 0.1374, 0.5305], ["C", "2i", 0.3881, 0.7998, 0.833], ["C", "2i", 0.4377, 0.6383, 0.4013], ["C", "2i", 0.4667, 0.7437, 0.2255], ["C", "2i", 0.474, 0.2534, 0.6361], ["O", "2i", 0.1065, 0.6209, 0.8111], ["O", "2i", 0.113, 0.7081, 0.6149], ["O", "2i", 0.2898, 0.5266, 0.6436], ["N", "2i", 0.2407, 0.1446, 0.4125], ["N", "2i", 0.3042, 0.5306, 0.3096], ["H", "2i", 0.0147, 0.0667, 0.149], ["H", "2i", -0.0004, 0.682, 0.37], ["H", "2i", 0.1371, 0.4414, 0.1077], ["H", "2i", 0.187, 0.1818, 0.9781], ["H", "2i", 0.1964, 0.3701, 0.8654], ["H", "2i", 0.2735, 0.6295, 0.0243], ["H", "2i", 0.4743, 0.639, 0.5091], ["H", "2i", 0.4694, 0.1739, 0.8081], ["S", "2i", 0.2033, 0.6463, 0.7115], ["S", "2i", 0.2726, 0.9706, 0.5525], ["F", "2i", 0.3308, 0.9179, 0.9122], ["F", "2i", 0.4863, 0.7522, 0.9232], ["F", "2i", 0.4915, 0.8459, 0.7605]], "relaxed_in": "r²SCAN+rVV10", "starting_structure": "a measured one from the Crystallography Open Database"}, "values": {"host_band_gap_eV": 4.89, "stable_charges": [0], "further_charges_may_be_stable": true, "transition_levels": []}, "ground_state": {"method": "r²SCAN+rVV10", "program": "our DFT code", "energy_above_hull_meV_per_atom": 294, "magnetic_order": "none"}, "notes_on_the_results": {"notes": ["Charges from +2 to −2 were calculated, in a supercell of 128 atoms whose images lie 11.4 Å apart. There, at one mean-value k-point, away from Γ, VASP relaxed nine defect structures with PBEsol, and then, with r²SCAN+rVV10, the best at each charge that the defect held. A relaxation stops, often at its first step in the second functional, once it is predicted to gain under 4 meV more in the first or 8 meV in the second, and that gain is counted. One that runs out of steps may have up to 50 meV left. The size correction (after Kumagai and Oba) uses a static permittivity of 3.4 to 4.6 by axis. Of two sites it is on the one that is lowest at a charge of 0, by 0.19 eV in PBEsol. Its other charges were started only there, and on another site its levels may differ. Of the 13 sites that C has, only three were calculated.", "VASP then ran DD-RSH-CAM on two of the defect's structures and on the perfect cell, with the atoms held. Those are the states that were stable in r²SCAN or might become so, and the hybrid hasn't tested any other charge. The valence-band top is the perfect cell's highest level, moved by r²SCAN's step from its k-point to the true top, and the gap of 4.9 eV is DD-RSH-CAM's by our DFT code. DD-RSH-CAM's share of exact exchange falls from 100% at short range to 33% at long range, which is the inverse of the crystal's electronic permittivity, and is half way between at 0.4 Å.", "A charge of −1 isn't counted, since its last carriers may belong to the host, and stay near the defect only in so small a cell. But it may be a real state of the defect.", "As the Fermi level rises through the gap, the defect's charge seems to go from 0 to −1. (0/−1) isn't settled, and came out 4.37 eV above the valence-band top and 0.52 eV below the conduction-band bottom. No positive state was found to be stable in the gap.", "Counting from the valence-band top, the study from r²SCAN+rVV10's energies, in HSE06's gap of 3.4 eV, has no level in the gap.", "At a charge of 0, one H atom nearby moves 1.7 Å, into the empty site, and then has 1 C at 1.11 Å, while one other H atom moves 1.7 Å towards the site, and 3 atoms have between them formed 1 C–H bond of 1.11 Å and 1 C–C bond of 1.49 Å. At a charge of −1, with one unpaired electron and 52% of the atoms' spin on two C and one N, one H atom nearby moves 1.9 Å, into the empty site, and then has 1 C at 1.10 Å, while one other H atom moves 1.3 Å, and 3 atoms have between them formed 1 C–H bond of 1.10 Å and 1 C–C bond of 1.51 Å.", "At a charge of −1, DD-RSH-CAM leaves a force of 1.5 eV/Å, net of any in the perfect cell, on an atom, so that state might gain up to some tenths of an eV by relaxing.", "It didn't settle on every site, so a lower one may have been missed.", "The remaining notes are on the crystal's structure and ground state.", "Its volume ends 6% smaller than in the measured structure from which it began. The calculation leaves out thermal and zero-point expansion."], "on_the_method": {"known_error": "This sort of defect wasn't checked systematically, but donors' levels deeper than 0.1 eV were 0.4 eV from measured ones on average, and anion vacancies' 0.2 eV."}}, "run_times": {"this_property": ["Our DFT code, r²SCAN DFPT permittivity and Born charges with their ground state (64 atoms, 36 k-points, further k-points of its own for the field's response): 83 s on 16 vCPUs (Intel Xeon).", "Our DFT code, RPA@r²SCAN dielectric matrix at one q-point with its ground state (64 atoms, 1 k-point, 2,973 empty bands, 100 eV screening cutoff): 68 s on 16 vCPUs (AMD EPYC).", "Our DFT code, DD-RSH-CAM single point (64 atoms, 12 k-points): 4.9 min on 32 vCPUs (Intel Xeon).", "Our DFT code, DD-RSH-CAM's screened stand-in single point with band energies (64 atoms, 12 k-points, bands at 2 k-points): 8.4 min on 32 vCPUs (Intel Xeon).", "Our DFT code, r²SCAN single point, 2 runs (64 atoms): 12 s (18 k-points) and 35 s (80 k-points) on 16 vCPUs (AMD EPYC).", "Our DFT code, r²SCAN single point with band energies, 3 runs (64 atoms): from 25 s (36 k-points, bands at 4 k-points) to 35 s (18 k-points, bands at 65 k-points) on 16 vCPUs, summing to 86 s.", "Our DFT code, HSE06 single point with band energies (64 atoms, 12 k-points, bands at 2 k-points): 6.7 min on 32 vCPUs (Intel Xeon).", "Our DFT code, r²SCAN DFPT Γ-point phonons, permittivity and Born charges with their ground state (64 atoms, 36 k-points, further k-points of its own for the field's response): 3.7 min on 16 vCPUs (AMD EPYC).", "pydefect, finite-size charge corrections, 8 runs: 2 to 3 s each on 4 vCPUs (AMD EPYC), summing to 19 s.", "Its runs, timed or not, include those on the perfect crystal, and the semilocal search for the defect's structures."]}}